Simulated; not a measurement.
{"formula": "Ti4MoMn5", "space_group": "P4/mmm", "property": "plasma frequency and Fermi velocity", "method": {"name": "r²SCAN", "program": "The DFT code and BoltzTraP2 26.3.1", "known_error": "In our tests on 28 metals, its plasma frequencies missed the measured ones by 13% in the median and were mostly too high, most of all in the magnets Fe and FeSn, at 1.7 and 2.6 times the measured."}, "notes": ["BoltzTraP2 interpolated the bands from 3472 irreducible k-points. The sums over the Fermi surface are at 300 K, without spin–orbit coupling. The plasma frequency is Drude's, unscreened. All electrons are taken to have one mean free path λ, which isn't calculated. Correlations that make electrons heavier are left out.", "These are the figures of the magnetic order that is given, and can change much with that order.", "The remaining notes are on the crystal's structure and ground state.", "r²SCAN can give a metal moments that are too large, or that the real one lacks, and can choose the wrong order."], "caution": "The crystal's structure or ground state is in some doubt; see the notes after the results.", "values": {"plasma_frequency_eV": 3.96, "rms_fermi_velocity_1e5_m_per_s": 3.68, "resistivity_times_mean_free_path_1e-16_ohm_m2": 12.7, "lowest_plasma_frequency_eV": 2.17, "highest_plasma_frequency_eV": 4.6, "resistivity_times_mean_free_path_along_best_axis_1e-16_ohm_m2": 9.28, "resistivity_times_mean_free_path_along_worst_axis_1e-16_ohm_m2": 50.0}, "structure": {"cell": {"a": 2.984, "c": 15.004}, "sites": [["Ti", "2g", 0, 0, 0.1975], ["Ti", "2g", 0, 0, 0.3959], ["Mo", "1a", 0, 0, 0], ["Mn", "1d", 0.5, 0.5, 0.5], ["Mn", "2h", 0.5, 0.5, 0.0961], ["Mn", "2h", 0.5, 0.5, 0.2984]], "relaxed_in": "r²SCAN", "starting_structure": "a calculated one from the Alexandria database"}, "ground_state": {"method": "r²SCAN", "program": "dft", "energy_above_hull_meV_per_atom": 58, "magnetic_order": "antiferromagnetic", "kind_of_order_is_decided_in_this_method": false}, "notes_on_the_results": {"notes": ["The plasma frequency is 4.60 eV in the ab plane and 2.17 along c, with a root mean square of 3.96. On their own k-mesh, these sums have 0.59 states per eV and atom at the Fermi level.", "The resistivity times λ is 9.28 × 10⁻¹⁶ Ω m² in the ab plane and 50.0 along c, with a harmonic mean of 12.7.", "The remaining notes are on the crystal's structure and ground state.", "The magnetic order is undecided, since the lowest states are too close to rank with confidence."]}, "run_times": {"this_property": ["r²SCAN single point with band energies, 25 runs (20 atoms, 392 k-points, spin-polarised): from 40 s (bands at 45 k-points) to 2.1 min (bands at 320 k-points) on 16 vCPUs, summing to 39 min.", "BoltzTraP2, band interpolation and Boltzmann transport, 5 runs (20 atoms): from 6 s (28 bands, 45 irreducible k-points) to 23 s (32 bands, 1,380 irreducible k-points) on 4 vCPUs (AMD EPYC), summing to 53 s.", "BoltzTraP2, band interpolation and Boltzmann transport (20 atoms, 32 bands, 3,472 irreducible k-points): 76 s on 32 vCPUs (Intel Xeon).", "Together these used 11 vCPU-hours."]}}